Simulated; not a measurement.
{"formula": "Ba2FeO3Br", "space_group": "P4/nmm", "property": "Bader charges", "method": {"name": "r²SCAN+U+rVV10 (U = 2.5 eV on Fe), with Bader's analysis of the density", "program": "our DFT code", "known_error": "In our tests on over 100 crystals, our DFT code's and VASP's mean charges of an element differed by 0.01 e in the median, and by about 0.3 e at most, in perchlorates, where our DFT code's match a calculation with all the electrons."}, "notes": ["A Bader charge is not an oxidation state: in a salt it's usually smaller, and in an alloy it also counts how the atoms share the space.", "Our own script averages the atoms' charges, and gives any maximum of the density on a bond between two like atoms of a non-metal or metalloid to those atoms.", "The remaining notes are on the crystal's structure and ground state.", "In our tests on oxides, the gap in r²SCAN with a U missed measured ones by 0.5 eV on average, and was about as often too wide as too narrow.", "r²SCAN+U+rVV10 can choose the wrong magnetic order, or give one to a crystal that really has none."], "structure": {"origin_choice": 2, "cell": {"a": 4.062, "c": 15.767}, "sites": [["Ba", "2c", 0.25, 0.25, 0.0921], ["Ba", "2c", 0.25, 0.25, 0.3309], ["Fe", "2c", 0.25, 0.25, 0.8026], ["O", "2c", 0.25, 0.25, 0.9222], ["O", "4f", 0.75, 0.25, 0.2178], ["Br", "2c", 0.25, 0.25, 0.5768]], "relaxed_in": "r²SCAN+U+rVV10 (U = 2.5 eV on Fe)", "starting_structure": "a calculated one from the Materials Project"}, "values": {"mean_charges_e": {"Ba": 1.53, "Fe": 1.77, "O": -1.36, "Br": -0.76}, "mean_basin_volumes_Å3": {"Ba": 23.0, "Fe": 8.8, "O": 14.0, "Br": 33.2}}, "ground_state": {"method": "r²SCAN+U+rVV10", "program": "our DFT code", "energy_above_hull_meV_per_atom": 0, "magnetic_order": "antiferromagnetic"}, "run_times": {"this_property": ["Our DFT code, r²SCAN+U+rVV10 single point with Bader charges (28 atoms, 80 k-points, spin-polarised): 52 s on 16 vCPUs (Intel Xeon)."]}}